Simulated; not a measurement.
{"formula": "C2H4LiNaO5", "space_group": "P-1", "property": "lattice thermal conductivity", "of": {"temperature_K": 300}, "method": {"name": "the phonons' Boltzmann equation with three-phonon, four-phonon and isotope scattering, and wave-like tunnelling between branches, on forces from r²SCAN+rVV10", "program": "The DFT code, phono3py 4.13 and FourPhonon 1.3, with our own scripts for the force constants", "known_error": "In our tests near 300 K, some in PBEsol, crystals that were too anharmonic for this method or had imaginary modes came out at 0.3 to 4 times the measured value."}, "notes": ["The crystal is taken as perfectly ordered, and any mixing of its elements on one kind of site, as in a solid solution, would usually lower the conductivity, and greatly if their masses differ widely.", "An element's sites are numbered in the order in which the structure lists them.", "Wavevectors q are in the reciprocal axes of the conventional cell.", "The remaining notes are on the crystal's structure and ground state.", "The gap in r²SCAN+rVV10 is typically 20 to 30% too narrow, by our tests."], "caution": "Some of these results are doubtful; see the notes after them.", "values": {"conductivity_W_per_m_K": null}, "structure": {"cell": {"a": 6.812, "b": 8.094, "c": 10.184, "alpha": 110.53, "beta": 96.58, "gamma": 91.93}, "sites": [["Na", "2i", 0.0967, 0.3531, 0.3503], ["Na", "2i", 0.4086, 0.6396, 0.647], ["Li", "2i", 0.2141, 0.9297, 0.8557], ["Li", "2i", 0.3229, 0.6287, 0.2029], ["H", "2i", 0.0393, 0.8888, 0.5053], ["H", "2i", 0.0696, 0.9326, 0.2618], ["H", "2i", 0.1322, 0.0341, 0.1647], ["H", "2i", 0.1321, 0.4702, 0.8761], ["H", "2i", 0.3068, 0.2939, 0.973], ["H", "2i", 0.3276, 0.0814, 0.4851], ["H", "2i", 0.4363, 0.0585, 0.7287], ["H", "2i", 0.4495, 0.0232, 0.1689], ["C", "2i", 0.0996, 0.7675, 0.4373], ["C", "2i", 0.2002, 0.6075, 0.9105], ["C", "2i", 0.2964, 0.2571, 0.0668], ["C", "2i", 0.3766, 0.2176, 0.5592], ["O", "2i", 0.041, 0.0346, 0.2326], ["O", "2i", 0.1271, 0.7601, 0.3155], ["O", "2i", 0.1336, 0.6511, 0.4898], ["O", "2i", 0.1833, 0.6793, 0.8177], ["O", "2i", 0.2667, 0.0946, 0.0456], ["O", "2i", 0.285, 0.6783, 0.034], ["O", "2i", 0.3157, 0.3792, 0.186], ["O", "2i", 0.3689, 0.3389, 0.5094], ["O", "2i", 0.4352, 0.9548, 0.7596], ["O", "2i", 0.4353, 0.237, 0.6857]], "relaxed_in": "r²SCAN+rVV10", "starting_structure": "a calculated one from the Materials Project"}, "ground_state": {"method": "r²SCAN+rVV10", "program": "dft", "energy_above_hull_meV_per_atom": 85, "magnetic_order": "none"}, "notes_on_the_results": {"notes": ["The conductivity isn't settled, since the calculation gives its phonons a mean width of 80.6% of their frequencies, counting none as over 100%, which is too wide for the method, whose limit is 8%. That width may be the method's error, since the crystal has stiff bonds, with phonons up to 3611 cm⁻¹, and where such bonds swing, as in a molecular ion, this method can overstate four-phonon scattering. Without four-phonon scattering, whose calculated rates are unsure once they are so high, the mean width would be 7.7%. The fitted force constants give no imaginary phonon.", "The mesh of phonons is too coarse for it. The solution itself came to 2.55 W/(m K), as a mean over directions. That and the figures below may be far off, and count as no values. In our tests, crystals that were too anharmonic mostly came out at 0.4 to 0.9 times their measured conductivities, but CuI at 4 times. The force constants were fitted to the forces in 142 randomly displaced supercells, with Born charges found by perturbation theory with r²SCAN.", "By direction, the solution came to 0.94 W/(m K) along a, 3.21 along b and 3.59 along c, and its principal values are 0.91, 3.05 and 3.70. The lowest lies 7° from a.", "The heat capacity is 2.26 MJ/(m³ K). In displacements as large as classical thermal motion's, the cubic forces are 17% of the harmonic ones. The strongest bonds set that figure, which says little of a loosely held atom. Over all the modes, most of which carry little heat, the phonons' widths are on average 80.6% of their frequencies, and would be 7.7% without four-phonon scattering. Four-phonon collisions make 80% of the scattering of those that carry the heat.", "Half of the heat is carried by phonons below 61 cm⁻¹, and nine tenths below 530, in a spectrum that reaches 3611 and whose widest gap runs from 1714 to 2911. Half is carried by free paths of over 0.10 nm, in modes that hold 1.5% of the heat capacity. Half is carried by phonons that are faster than 1.4 km/s, and half by those that live longer than 0.10 ps. These medians follow whichever modes still carry the heat, so more scattering can raise them. Those figures are of the mean over directions. In the worst one, half of the heat is carried by modes that hold 0.66% of the heat capacity, and the carriers' velocities have a median component that way of 1.2 km/s, and their lifetimes a median of 0.11 ps. In the best, those are 0.48%, 1.1 km/s and 0.10 ps.", "By frequency, in steps of 100 cm⁻¹ from zero, the shares of the heat are 55, 8, 6, 2, 9, 10, 2 and 6%, with 2% above 800. By branch, counted from the lowest at each wavevector, the first 6 carry 24, 21, 4, 1, 0 and 1%, and the other 150 together 49%.", "These are the 8 modes with the largest shares of the heat on this mesh of 75 wavevectors, each with its number of equivalent wavevectors, its frequency, speed and lifetime, and their joint share: branch 1 at q = (1/5, 0, 0), ×2, 19 cm⁻¹, 2.2 km/s, 0.63 ps, 14.0%; branch 2 at q = (0, 1/5, 0), ×2, 24 cm⁻¹, 2.7 km/s, 0.34 ps, 9.2%; branch 2 at q = (1/5, 0, 0), ×2, 21 cm⁻¹, 2.3 km/s, 0.13 ps, 3.1%; branch 1 at q = (1/5, −1/5, 0), ×2, 30 cm⁻¹, 2.3 km/s, 0.15 ps, 3.1%; branch 3 at q = (1/5, 0, 0), ×2, 38 cm⁻¹, 3.1 km/s, 0.06 ps, 2.7%; branch 2 at q = (0, 0, 1/3), ×2, 30 cm⁻¹, 2.1 km/s, 0.11 ps, 2.4%; branch 1 at q = (1/5, 0, −1/3), ×2, 29 cm⁻¹, 2.0 km/s, 0.13 ps, 2.3%; branch 2 at q = (0, 1/5, −1/3), ×2, 32 cm⁻¹, 2.6 km/s, 0.03 ps, 1.1%. The modes nearest Γ also stand for the longer waves that the mesh misses, so their shares, and those of the lowest frequencies, depend on the mesh. The four-phonon rates are sampled at random, so the lifetime and share of a mode that is scattered mostly that way can be far off.", "It would be 10% higher without four-phonon scattering, the same with one isotope of each element, and the same by relaxation times. Tunnelling between modes gives 100% of it, or 2.5 W/(m K), which is left out of the shares of the heat above. In grains of 100 nm, whose walls scatter every phonon, it is 2.55 W/(m K), or 100% as much. That includes 2.5 W/(m K) of tunnelling, which was calculated again with the walls' scattering added to the modes' widths. Of the heat in those grains, tunnelling aside, half is carried below 61 cm⁻¹ and nine tenths below 531, and the lowest three branches carry 49%. With tunnelling, the conductivity within such a grain is 0.94 W/(m K) along a, 3.21 along b and 3.59 along c. Tunnelling isn't calculated again for the mean values without four-phonon scattering and with one isotope of each element, but is held at 2.5 W/(m K).", "By the fitted force constants, the lowest optical mode at Γ is 44 cm⁻¹, with 82% of its kinetic energy on O (39% on O10 and 25% on O2); and the lowest mode of the waves that double the cell, at q = (0, 1/2, 1/2), is 28 cm⁻¹, moving the atoms mostly along a, with 65% of its kinetic energy on O (13% on O5) and 22% on Na (11% on Na1 and 10% on Na2). Under 40 cm⁻¹ the fit can be off by tens of cm⁻¹, and can hide a weak instability. A mode can be low because its atoms are heavy, so these shares needn't show which atom is held most loosely.", "At 300 K its phonons are strongly damped. Heat then also shifts their frequencies, which is left out, and can change the value by a third or more. The widths and the four-phonon share may be too high, and the conductivity too low, since the crystal has stiff bonds, with phonons up to 3611 cm⁻¹, and where such bonds swing, as in a molecular ion, this method can overstate four-phonon scattering. Hydrogen's zero-point motion is large, and its effect on the force constants is left out. In our test, r²SCAN gave LiH 1.5 times its measured conductivity, and NaH 3 times a pressed pellet's.", "In its harmonic spectrum, by frozen waves, a mode at Γ or on the zone's boundary is too soft, beside the calculation's noise, to be sure of its frequency or that it's real."]}, "run_times": {"this_property": ["Drawing of randomly displaced supercells: 15 s on 4 vCPUs (AMD EPYC).", "r²SCAN+rVV10 single point, 146 runs: from 9 s (208 atoms, 1 k-point) to 1.9 min (156 atoms, 4 k-points) on 16 vCPUs (Intel Xeon), summing to 69 min.", "r²SCAN DFPT permittivity and Born charges with their ground state (52 atoms, 24 k-points, further k-points of its own for the field's response): 45 s on 16 vCPUs (Intel Xeon).", "phono3py and FourPhonon, phonon Boltzmann transport with three-phonon scattering and randomly sampled four-phonon processes, after a fit of force constants to given forces (52 atoms, 75 three-phonon q-points): 98 min on 16 vCPUs (Intel Xeon).", "Together these used 45 vCPU-hours."]}}